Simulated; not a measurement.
{"series": "Guests making the same hops into vacancies of amorphous Cu₅₀Zr₅₀, in which only the guest changes", "guest": "V", "host": "amorphous Cu₅₀Zr₅₀", "what": "One V atom on a site of Cu or Zr, hopping into a vacancy of that site's element beside it. A real glass needn't diffuse by vacancies, which can close up, above all when it's warm.", "method": "Plane-wave PAW DFT in our DFT code, in neutral cells at the host's own lattice, with a Gaussian smearing of 0.1 eV and no vibrational terms. r²SCAN relaxed the atoms to about 0.025 eV/Å, and ran climbing-image elastic bands to 0.06, at the one k-point (¼, ¼, ¼) and without the program's default test that a top has only one unstable direction. Its energies are single points with a search for lower electronic states, on a shifted 2×2×2 mesh, with a smooth cutoff centred on 510 eV, and are extrapolated to no smearing. PBEsol and RPBE have the same structures, scaled to the host's volume in that functional, with no relaxation or search of their own, so a very low barrier can come out negative. They start from r²SCAN's state, or for a foreign guest from V to Ni afresh, with a moment on it.", "search": "The learned potential PET-MAD-S 1.6 tried 96 random vacancies, each with up to three of its nearest like atoms. 54 stayed open at both ends of a hop with a barrier, and each took its easiest such hop. r²SCAN ran 12 of them for the host's own atom, and these are among those that it confirmed. So they aren't a fair sample of all its sites, and probably favour that atom over a guest. A guest starts from that atom's band. The potential also relaxed three bowed paths for it, and r²SCAN ran the lowest that went another way, if that was about as low. Other neighbours' hops, and the vacancy's way back round the guest, weren't tried.", "definitions": "The substitution energy is that of exchanging a host atom for the guest, with both elements as reservoirs. It and the binding count from any lower state to which the host relaxed once its atom was put back (host_settled_by_eV). A vacancy's formation energy is against its own element too. The binding is positive where the guest makes the vacancy cheaper to form. The barrier is the path's top over its start. The activation over the host's own atom is the guest's barrier, less that atom's on the same hop and less the binding. An element's reference is its crystal, relaxed in each functional: body-centred cubic V; face-centred cubic Cu; hexagonal close-packed Zr. A rate is (kT/h) exp(−barrier/kT), with that prefactor assumed, for a guest that is already at the start. It ignores the hop back, and so is no rate of diffusion. Neighbours lie within 0.45 Å of the sum of the two covalent radii. Charges and volumes are Bader's, and are null where the program warned of unstable basins at or beside the guest, and for Be, whose charges proved erratic. Moments are Hirshfeld's, and in a host that is otherwise no magnet a small one on the cell alone may be an artefact. atoms_near lists those within 3.6 Å of the guest, by their x, y and z from it in Å. band is at the one k-point, and gives each image's distance of the guest from its start in Å, and its energy in eV. Of the other bands, an unfinished one was usually stopped as too high, so its top is no saddle, and one to no well ends under 0.05 eV below its top. band's_warnings are the program's own codes. estimated_change_at_a_relaxed_volume_eV comes from the pressures and the bulk modulus, and isn't included in any value.", "lab_check": "This missed its check. In 14 cases in glasses of metals alone, changes between guests in the main method's mean activation over the host's own atom were set against those in measured activation energies of diffusion (Hahn et al., 1987; Dörner and Mehrer, 1991; Sharma et al., 1994; Faupel et al., 2003). They were off by a mean of 0.28 eV, or 99% of their measured size, and 3 of the 6 over 0.3 eV had the right sign. No barrier, binding, substitution energy or vacancy's energy was checked by itself.", "known_errors": "Sites differ, and one guest's barriers in one host scatter by a median 60% of their mean. A missed path leaves a barrier too high. Twice as many bowed paths from another seed moved 48 barriers by a mean of 0.000 eV (0.0% of their mean size). Going from the one k-point to the mesh moved 1309 barriers of voids and vacancies by a mean of 0.05 eV (5% of their mean size), and a 3×3×3 mesh then moved 16 voids' barriers by a mean of 0.02 eV (1% of their mean size). VASP's r²SCAN, on the same structures, differed from 23 barriers by a mean of 0.005 eV (0.5% of their mean size). The test of a top's order left 13 voids' barriers unchanged, 12 of them in metallic glasses. Three more, in trial cells of nitrides, gave no comparison, as the repeat found a lower start. No larger cell was tried.", "the_host": {"cells": "3 periodic cells with no surface, chosen from four or five for a low energy and no strong Bragg peak, though so small a cell can be partly ordered or demixed. Learned potentials quenched them from the melt (NEP89, under 1 GPa, at about 1 and 6 K/ps). The learned PET-MAD-S 1.6 annealed each briefly and kept whichever of 530 or more local disturbances, swaps of unlike atoms among them, lowered it, and r²SCAN relaxed it to about zero stress. Such a glass can still settle further, and a deposited film can be more porous, less pure or crystalline.", "atoms_in_a_cell": {"Cu": 50, "Zr": 50}, "in_r²SCAN_without_spin": {"density_g_cm3": 7.39, "one_cell's_rough_bulk_modulus_GPa": 120, "states_at_the_Fermi_level_per_eV_and_atom": 0.82}}, "over_the_hops": {"on_Cu_sites": {"substitution_energy_eV": {"count": 3, "mean": {"r²SCAN": 0.83, "PBEsol": 0.95, "RPBE": 0.84}, "r²SCAN's_range": [0.53, 1.06], "r²SCAN's_standard_error": 0.16, "methods'_agreement_beyond_0.05_eV": {"on_each_member's_sign": {"agree": 3, "disagree": 0}, "on_each_pair's_order": {"agree": 3, "disagree": 0}}}, "binding_to_the_vacancy_eV": {"count": 1, "mean": {"r²SCAN": 0.08, "PBEsol": -0.04, "RPBE": 0.01}, "methods'_agreement_beyond_0.05_eV": {"on_each_member's_sign": {"agree": 0, "disagree": 0, "too_close_to_tell": 1}}}, "barrier_eV": {"count": 1, "mean": {"r²SCAN": 0.08, "PBEsol": 0.17, "RPBE": 0.13}, "methods'_agreement_beyond_0.05_eV": {"on_each_member's_sign": {"agree": 1, "disagree": 0}}}, "activation_over_the_host's_own_atom_eV": {"count": 1, "mean": {"r²SCAN": -0.58, "PBEsol": -0.38, "RPBE": -0.38}, "methods'_agreement_beyond_0.05_eV": {"on_each_member's_sign": {"agree": 1, "disagree": 0}}}}, "on_Zr_sites": {"substitution_energy_eV": {"count": 1, "mean": {"r²SCAN": 0.51, "PBEsol": 0.97, "RPBE": 0.76}, "methods'_agreement_beyond_0.05_eV": {"on_each_member's_sign": {"agree": 1, "disagree": 0}}}, "binding_to_the_vacancy_eV": {"count": 1, "mean": {"r²SCAN": -0.23, "PBEsol": -0.37, "RPBE": -0.28}, "methods'_agreement_beyond_0.05_eV": {"on_each_member's_sign": {"agree": 1, "disagree": 0}}}, "barrier_eV": {"count": 1, "mean": {"r²SCAN": 0.79, "PBEsol": 0.69, "RPBE": 0.67}, "methods'_agreement_beyond_0.05_eV": {"on_each_member's_sign": {"agree": 1, "disagree": 0}}}, "activation_over_the_host's_own_atom_eV": {"count": 1, "mean": {"r²SCAN": 0.76, "PBEsol": 0.81, "RPBE": 0.66}, "methods'_agreement_beyond_0.05_eV": {"on_each_member's_sign": {"agree": 1, "disagree": 0}}}}}, "hops": [{"hop": 1, "cell": 1, "between_sites_of": "Cu", "barrier_eV": {"r²SCAN": 0.08, "PBEsol": 0.17, "RPBE": 0.13}, "end_over_start_eV": {"r²SCAN": 0.0, "PBEsol": 0.12, "RPBE": 0.14}, "substitution_energy_eV": {"r²SCAN": 0.88, "PBEsol": 1.08, "RPBE": 0.95}, "binding_to_the_vacancy_eV": {"r²SCAN": 0.08, "PBEsol": -0.04, "RPBE": 0.01}, "activation_over_the_host's_own_atom_eV": {"r²SCAN": -0.58, "PBEsol": -0.38, "RPBE": -0.38}, "barrier_of_the_host's_own_atom_eV": {"r²SCAN": 0.57, "PBEsol": 0.59, "RPBE": 0.5}, "vacancy's_formation_energy_with_no_guest_eV": {"r²SCAN": 0.63, "PBEsol": 0.57, "RPBE": 0.49}, "log10_of_the_hop's_rate_per_s": {"100 °C": {"r²SCAN": 11.9, "PBEsol": 10.6, "RPBE": 11.1, "spread": 1.3}, "400 °C": {"r²SCAN": 12.6, "PBEsol": 11.9, "RPBE": 12.1, "spread": 0.7}}, "in_r²SCAN": {"with_no_vacancy": {"distance_from_the_site_Å": 0.2, "neighbours": {"Cu": {"count": 4, "shortest_Å": 2.47, "mean_Å": 2.66}, "Zr": {"count": 6, "shortest_Å": 2.75, "mean_Å": 2.8}}, "charge_e": null, "moment_μB": 2.0, "cell's_moment_μB": 1.6, "moment's_size_in_each_method_μB": {"r²SCAN": 2.0, "PBEsol": 0.4, "RPBE": 1.5}}, "at_the_start": {"neighbours": {"Cu": {"count": 5, "shortest_Å": 2.63, "mean_Å": 2.91}, "Zr": {"count": 6, "shortest_Å": 2.74, "mean_Å": 2.83}}, "charge_e": null, "moment_μB": 2.3, "cell's_moment_μB": 2.1, "moment's_size_in_each_method_μB": {"r²SCAN": 2.3, "PBEsol": 1.3, "RPBE": 1.9}}, "at_the_top": {"neighbours": {"Cu": {"count": 6, "shortest_Å": 2.61, "mean_Å": 3.04}, "Zr": {"count": 7, "shortest_Å": 2.69, "mean_Å": 3.08}}, "charge_e": 0.06, "volume_Å³": 17.6, "moment_μB": 2.4, "cell's_moment_μB": 0.8, "moment's_size_in_each_method_μB": {"r²SCAN": 2.4, "PBEsol": 1.7, "RPBE": 2.1}, "atoms_near": "Cu -0.86 -2.20 -1.12; Cu 0.03 1.70 -2.08; Zr 2.32 -1.11 0.79; Zr -2.14 1.76 -0.61; Zr -2.22 -1.33 1.26; Zr 1.58 2.58 -0.03; Zr 0.13 -0.49 3.13; Cu 1.49 -2.47 -1.37; Cu -2.06 1.26 2.09; Cu 0.23 -0.97 -3.09; Cu -2.97 -0.77 -1.19; Zr 2.42 0.33 -2.25; Cu 2.30 1.29 2.30"}, "moving_most_across_the_top": "the guest", "at_the_end": {"neighbours": {"Cu": {"count": 6, "shortest_Å": 2.43, "mean_Å": 2.75}, "Zr": {"count": 5, "shortest_Å": 2.77, "mean_Å": 2.98}}, "charge_e": 0.18, "volume_Å³": 16.9, "moment_μB": 2.3, "cell's_moment_μB": 1.1, "moment's_size_in_each_method_μB": {"r²SCAN": 2.3, "PBEsol": 1.5, "RPBE": 2.0}}, "jump_Å": 1.7, "neighbours_left_behind": 5, "other_atoms_that_moved_over_1_Å": [], "band": [[0.0, 0.0], [0.3, 0.03], [0.4, 0.05], [0.8, 0.08], [1.1, 0.08], [1.4, 0.07], [1.7, 0.02]], "moved_with_spin": true, "rise_in_the_cell's_pressure_from_start_to_top_GPa": 0.09, "estimated_change_at_a_relaxed_volume_eV": {"barrier": 0.0}}}, {"hop": 2, "cell": 1, "between_sites_of": "Zr", "barrier_eV": {"r²SCAN": 0.79, "PBEsol": 0.69, "RPBE": 0.67}, "end_over_start_eV": {"r²SCAN": 0.03, "PBEsol": -0.08, "RPBE": -0.05}, "substitution_energy_eV": {"r²SCAN": 0.51, "PBEsol": 0.97, "RPBE": 0.76}, "binding_to_the_vacancy_eV": {"r²SCAN": -0.23, "PBEsol": -0.37, "RPBE": -0.28}, "activation_over_the_host's_own_atom_eV": {"r²SCAN": 0.76, "PBEsol": 0.81, "RPBE": 0.66}, "barrier_of_the_host's_own_atom_eV": {"r²SCAN": 0.26, "PBEsol": 0.25, "RPBE": 0.29}, "vacancy's_formation_energy_with_no_guest_eV": {"r²SCAN": 2.32, "PBEsol": 2.31, "RPBE": 2.01}, "log10_of_the_hop's_rate_per_s": {"100 °C": {"r²SCAN": 2.2, "PBEsol": 3.6, "RPBE": 3.9, "spread": 1.7}, "400 °C": {"r²SCAN": 7.2, "PBEsol": 8.0, "RPBE": 8.2, "spread": 1.0}}, "in_r²SCAN": {"with_no_vacancy": {"distance_from_the_site_Å": 0.1, "neighbours": {"Cu": {"count": 7, "shortest_Å": 2.73, "mean_Å": 2.86}, "Zr": {"count": 7, "shortest_Å": 2.9, "mean_Å": 3.14}}, "charge_e": 0.38, "volume_Å³": 15.5, "moment_μB": 2.4, "cell's_moment_μB": 2.1, "moment's_size_in_each_method_μB": {"r²SCAN": 2.4, "PBEsol": 1.8, "RPBE": 2.2}}, "at_the_start": {"neighbours": {"Cu": {"count": 7, "shortest_Å": 2.66, "mean_Å": 2.88}, "Zr": {"count": 6, "shortest_Å": 2.94, "mean_Å": 3.14}}, "charge_e": 0.44, "volume_Å³": 16.6, "moment_μB": 2.5, "cell's_moment_μB": 1.9, "moment's_size_in_each_method_μB": {"r²SCAN": 2.5, "PBEsol": 2.0, "RPBE": 2.4}}, "at_the_top": {"neighbours": {"Cu": {"count": 5, "shortest_Å": 2.57, "mean_Å": 2.8}, "Zr": {"count": 3, "shortest_Å": 2.9, "mean_Å": 2.98}}, "charge_e": 0.58, "volume_Å³": 17.3, "moment_μB": 2.7, "cell's_moment_μB": 3.6, "moment's_size_in_each_method_μB": {"r²SCAN": 2.7, "PBEsol": 2.2, "RPBE": 2.5}, "atoms_near": "Cu 0.93 2.11 -1.15; Cu -0.69 -2.01 1.59; Cu -1.16 2.43 0.20; Cu 0.16 -1.21 -2.55; Zr 1.20 -2.60 -0.43; Zr -2.31 0.48 1.81; Zr 2.73 0.01 -1.42; Cu -0.20 1.95 2.61; Cu -2.02 0.02 -2.79; Cu 0.83 0.90 -3.32"}, "moving_most_across_the_top": "the guest", "at_the_end": {"neighbours": {"Cu": {"count": 7, "shortest_Å": 2.55, "mean_Å": 2.79}, "Zr": {"count": 6, "shortest_Å": 2.93, "mean_Å": 3.13}}, "charge_e": 0.54, "volume_Å³": 15.0, "moment_μB": 2.5, "cell's_moment_μB": 4.2, "moment's_size_in_each_method_μB": {"r²SCAN": 2.5, "PBEsol": 1.9, "RPBE": 2.3}}, "jump_Å": 3.09, "neighbours_left_behind": 8, "other_atoms_that_moved_over_1_Å": [], "band": [[0.0, 0.0], [0.2, 0.07], [0.9, 0.46], [1.5, 0.73], [2.4, 0.43], [2.9, 0.18], [3.1, 0.08]], "moved_with_spin": true, "rise_in_the_cell's_pressure_from_start_to_top_GPa": -0.01, "estimated_change_at_a_relaxed_volume_eV": {"barrier": 0.0}}}, {"hop": 3, "cell": 2, "between_sites_of": "Cu", "no_barrier": "Beside this guest, a host atom (Zr) moved into the vacancy, so the guest doesn't make this hop.", "no_binding": "The vacancy didn't stay open beside this guest.", "substitution_energy_eV": {"r²SCAN": 0.53, "PBEsol": 0.59, "RPBE": 0.5}, "vacancy's_formation_energy_with_no_guest_eV": {"PBEsol": 1.41, "RPBE": 1.33}, "in_r²SCAN": {"with_no_vacancy": {"distance_from_the_site_Å": 0.2, "neighbours": {"Cu": {"count": 2, "shortest_Å": 2.81, "mean_Å": 2.95}, "Zr": {"count": 9, "shortest_Å": 2.72, "mean_Å": 2.88}}, "charge_e": null, "moment_μB": 1.6, "cell's_moment_μB": 1.5, "moment's_size_in_each_method_μB": {"r²SCAN": 1.6, "PBEsol": 0.0, "RPBE": 0.0}}, "at_the_start": {"neighbours": {"Cu": {"count": 1, "shortest_Å": 2.76, "mean_Å": 2.76}, "Zr": {"count": 9, "shortest_Å": 2.7, "mean_Å": 2.83}}, "charge_e": null, "moment_μB": 1.1, "cell's_moment_μB": 1.6, "moment's_size_in_each_method_μB": {"r²SCAN": 1.1, "PBEsol": 0.0, "RPBE": 0.0}, "atoms_near": "Zr 2.08 1.61 -0.57; Zr -0.54 2.50 0.96; Cu -2.29 1.34 -0.79; Zr -0.45 -2.33 1.41; Zr -1.90 -1.50 -1.34; Zr 2.42 -1.31 0.57; Zr 1.18 0.46 2.52; Zr -0.46 0.96 -2.74; Zr -2.45 0.11 1.62; Zr 1.20 -1.41 -2.39"}}}, {"hop": 4, "cell": 3, "between_sites_of": "Cu", "no_barrier": "From both sites the guest relaxed to within 1 Å of one place, so it makes no hop between them.", "no_binding": "The guest's places with and without the vacancy are 2.0 Å apart, so the difference between two sites would count as binding.", "doubts": ["At the start, the guest lies over 1 Å from its place in the hop of the host's own atom."], "substitution_energy_eV": {"r²SCAN": 1.06, "PBEsol": 1.18, "RPBE": 1.08}, "barrier_of_the_host's_own_atom_eV": {"r²SCAN": 0.12, "PBEsol": 0.07, "RPBE": 0.08}, "in_r²SCAN": {"with_no_vacancy": {"distance_from_the_site_Å": 0.1, "neighbours": {"Cu": {"count": 3, "shortest_Å": 2.49, "mean_Å": 2.55}, "Zr": {"count": 7, "shortest_Å": 2.57, "mean_Å": 2.86}}, "charge_e": null, "moment_μB": 1.7, "cell's_moment_μB": 0.4, "moment's_size_in_each_method_μB": {"r²SCAN": 1.7, "PBEsol": 0.0, "RPBE": 1.1}}, "at_the_start": {"neighbours": {"Cu": {"count": 4, "shortest_Å": 2.68, "mean_Å": 2.8}, "Zr": {"count": 7, "shortest_Å": 2.85, "mean_Å": 2.96}}, "charge_e": null, "moment_μB": 2.4, "cell's_moment_μB": 2.4, "moment's_size_in_each_method_μB": {"r²SCAN": 2.4, "PBEsol": 1.4, "RPBE": 2.0}, "atoms_near": "Cu 1.24 2.37 0.23; Cu -0.60 -1.63 2.21; Cu -1.28 2.48 0.35; Zr -1.43 -2.45 -0.27; Cu 2.56 0.53 1.20; Zr -2.68 0.36 -1.04; Zr 1.61 -2.32 0.74; Zr 2.59 -0.09 -1.36; Zr -0.12 2.05 -2.09; Zr -2.22 0.65 1.97; Zr 0.66 1.10 2.89"}}}], "run_times": ["r²SCAN relaxations and elastic bands in our DFT code, for a hop into a vacancy, 6 runs (99 atoms): 26 to 212 s each on one H100.", "searches for lower electronic states, and single points in r²SCAN, PBEsol and RPBE, in our DFT code, 6 runs (99 to 100 atoms): 63 to 304 s each on one H200.", "a search for paths on the learned potential PET-MAD-S 1.6, 4 runs (99 atoms): 82 to 793 s each on 4 vCPUs (AMD EPYC).", "searches for lower electronic states, and single points in r²SCAN, PBEsol and RPBE, in our DFT code, 9 runs (99 to 100 atoms): 46 to 199 s each on one H100.", "r²SCAN relaxations in our DFT code, of a guest on the host's site, 4 runs (100 atoms): 783 to 1,568 s each on 8 vCPUs (AMD EPYC 9755).", "r²SCAN relaxations and elastic bands in our DFT code, for a hop into a vacancy, 2 runs (99 atoms): 30 to 34 s each on one H200.", "r²SCAN relaxation of an element's crystal in our DFT code, 3 runs (1 to 2 atoms): 9 to 12 s each on 8 vCPUs (AMD EPYC).", "PBEsol relaxation of an element's crystal in our DFT code, 3 runs (1 to 2 atoms): 7 to 8 s each on 8 vCPUs (AMD EPYC).", "RPBE relaxation of an element's crystal in our DFT code, 3 runs (1 to 2 atoms): 8 to 9 s each on 8 vCPUs (AMD EPYC)."]}